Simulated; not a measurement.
{"formula": "AuScO2", "space_group": "R-3m", "property": "phonon spectrum", "method": {"name": "harmonic phonons by finite displacements in r²SCAN", "program": "The DFT code for the forces and phonopy 4.13 for the interpolation, with our own scripts for the force constants and sums", "known_error": "In our tests of r²SCAN on insulators without moments, the highest optical frequency at Γ, without any longitudinal shift, was typically 1.3% from the measured one (91 crystals) and the entropy at 298 K 1.2% (62), with nine in ten within about 6 and 4%, but one soft polar mode was 30% too low."}, "notes": ["The force constants are from frozen waves at 8 distinct wavevectors, on a superlattice that is at least 12 Å across.", "The LO–TO splitting is from Born charges and ε∞ found by perturbation theory with r²SCAN.", "The optical frequencies at Γ are without the shift of the longitudinal modes.", "The sums over the modes are given whether or not the crystal survives to each temperature, and leave out anharmonicity and thermal expansion.", "An instability between the calculated wavevectors could be missed, as could a weak one to a uniform strain.", "The Debye temperature is that of a Debye spectrum with the same mean frequency, and can lie far from the usual one, which rests on the sound waves.", "The dispersion's lines are in the reciprocal axes of the conventional cell, and run from Γ up to the wave that doubles the primitive cell. A point with * is interpolated, which is least sure for the lowest branches, and can make a real mode imaginary. At ζ = 0 the longitudinal modes have their shift for that direction.", "Wavevectors q are in the reciprocal axes of the conventional cell.", "The values leave out spin–orbit coupling.", "The remaining notes are on the crystal's structure and ground state.", "In our tests on compounds of Rh, Ir, Pd, Pt or Au with oxygen or a halogen, the gap in r²SCAN was typically 30 to 50% narrower than HSE06's, which may itself be too wide.", "With spin–orbit coupling a gap in r²SCAN is usually too narrow, so it needn't be nearer the real one than the gap without."], "structure": {"cell": {"a": 3.236, "c": 18.255}, "sites": [["Au", "3a", 0, 0, 0], ["Sc", "3b", 0, 0, 0.5], ["O", "6c", 0, 0, 0.112]], "relaxed_in": "r²SCAN", "starting_structure": "a calculated one from the Open Quantum Materials Database"}, "values": {"has_imaginary_modes": false, "highest_frequency_cm-1": 696, "optical_frequencies_at_gamma_cm-1": [113, 113, 280, 362, 362, 391, 391, 535, 667], "highest_longitudinal_frequency_at_gamma_cm-1": 696, "frequencies_at_zone_boundary_cm-1": {"q = (0, 0, 3/2)": [46, 46, 63, 63, 136, 254, 340, 340, 412, 412, 672, 694], "q = (0, 1/2, 1)": [60, 62, 94, 148, 208, 360, 374, 390, 429, 472, 584, 585], "q = (1/2, 0, 1/2)": [62, 75, 122, 124, 203, 346, 368, 387, 442, 486, 575, 598]}, "dispersion_cm-1": {"(ζ, 0, 0)": {"ζ = 0": [0, 0, 0, 113, 116, 280, 362, 391, 391, 514, 535, 667], "ζ = 3/8*": [59, 69, 77, 175, 192, 347, 373, 382, 389, 512, 568, 607], "ζ = 3/4": [60, 62, 109, 149, 209, 265, 352, 391, 402, 477, 571, 653], "ζ = 9/8*": [53, 57, 103, 109, 153, 253, 343, 402, 406, 421, 615, 678], "ζ = 3/2": [60, 62, 94, 148, 208, 360, 374, 390, 429, 472, 584, 585]}, "(ζ, ζ, 0)": {"ζ = 0": [0, 0, 0, 113, 116, 280, 362, 391, 391, 514, 535, 667], "ζ = 1/6*": [51, 59, 67, 186, 215, 292, 370, 384, 385, 521, 554, 625], "ζ = 1/4": [58, 71, 81, 149, 268, 356, 366, 386, 394, 511, 569, 589], "ζ = 1/3*": [61, 68, 100, 119, 338, 348, 352, 390, 398, 508, 567, 578], "ζ = 1/2": [60, 62, 94, 148, 208, 360, 374, 390, 429, 472, 584, 585]}, "(0, 0, ζ)": {"ζ = 0": [0, 0, 0, 113, 113, 292, 362, 362, 391, 391, 667, 696], "ζ = 3/8*": [11, 11, 46, 107, 107, 288, 357, 357, 396, 396, 668, 696], "ζ = 3/4*": [23, 23, 88, 94, 94, 276, 349, 349, 404, 404, 669, 695], "ζ = 9/8*": [36, 36, 76, 76, 122, 262, 342, 342, 410, 410, 671, 695], "ζ = 3/2": [46, 46, 63, 63, 136, 254, 340, 340, 412, 412, 672, 694]}}, "density_of_states": {"bin_width_cm-1": 40, "percent_of_modes": [1, 18, 7, 6, 4, 5, 3, 2, 8, 19, 4, 1, 7, 1, 9, 4, 2, 0]}, "mean_frequency_cm-1": 311, "mean_frequency_by_element_cm-1": {"Au": 91, "Sc": 263, "O": 446}, "debye_temperature_of_the_mean_frequency_K": 597, "widest_gap_cm-1": 13, "branch_groups": [{"branches": 10, "range_cm-1": [0, 522], "kinetic_energy_percent": {"O": 41, "Au": 30, "Sc": 30}}, {"branches": 2, "range_cm-1": [535, 696], "kinetic_energy_percent": {"O": 96}}], "zero_point_energy_meV_per_atom": 57.9, "vibrational_free_energy_meV_per_atom": {"50 K": 57, "100 K": 54, "200 K": 41, "298 K": 20, "600 K": -83, "1000 K": -275}, "vibrational_entropy_J_per_K_mol_atoms": {"50 K": 3.2, "100 K": 8.2, "200 K": 17.1, "298 K": 24.4, "600 K": 39.8, "1000 K": 52.0}, "isochoric_heat_capacity_J_per_K_mol_atoms": {"50 K": 5.2, "100 K": 9.5, "200 K": 16.3, "298 K": 20.0, "600 K": 23.5, "1000 K": 24.4}, "isochoric_specific_heat_at_298_K_J_per_g_K": 0.292, "mean_on_site_force_constant_N_per_m": {"Au": 167, "Sc": 223, "O": 203}, "rms_displacement_along_one_axis_at_298_K_Å": {"Au": 0.091, "Sc": 0.082, "O": 0.079}, "rms_displacement_along_one_axis_at_0_K_Å": {"Au": 0.035, "Sc": 0.044, "O": 0.053}, "rms_displacement_by_axis_at_298_K_Å": {"Au": {"c": 0.069, "perpendicular to c": 0.1}, "Sc": {"c": 0.107, "perpendicular to c": 0.066}, "O": {"c": 0.074, "perpendicular to c": 0.082}}}, "ground_state": {"method": "r²SCAN", "program": "dft", "energy_above_hull_meV_per_atom": 18, "magnetic_order": "none"}, "notes_on_the_results": {"notes": ["The zone's boundary is listed only where a wave doubles the cell. The softest mode there has 61% of its kinetic energy on Sc and 39% on O, and moves the atoms mostly perpendicular to c."]}, "run_times": {"this_property": ["r²SCAN single point, 19 runs: from 9 s (4 atoms, 512 k-points) to 45 s (8 atoms, 256 k-points) on 4 vCPUs (Intel Xeon), summing to 11 min.", "r²SCAN single point, 15 runs (16 atoms, 128 k-points): 16 to 32 s each on 16 vCPUs (Intel Xeon), summing to 5.8 min.", "r²SCAN DFPT permittivity and Born charges with their ground state (4 atoms, 338 k-points, further k-points of its own for the field's response): 32 s on 4 vCPUs (Intel Xeon).", "phonopy, phonon spectrum and thermal properties from given force constants (4 atoms): 2 s on 4 vCPUs (Intel Xeon).", "phonopy, phonon density of states from given force constants (4 atoms): 2 s on 4 vCPUs (Intel Xeon).", "phonopy, phonon dispersion from given force constants (4 atoms): 1 s on 4 vCPUs (Intel Xeon).", "Together these used 2.3 vCPU-hours."]}}